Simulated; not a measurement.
{"material": "amorphous SiO₂/largely crystalline HfO₂ with an oxide layer of 50% Po and 50% Ti", "family": "dipole layers between amorphous silica and largely crystalline hafnia", "design": {"dopant": "Po", "codopant": "Ti", "share": 50}, "added_cations_1e14_per_cm2": {"Po": 3.63, "Ti": 3.63}, "method": "Learned potentials made this structure. NEP89 quenched the two films, and PET-MAD relaxed them, and then, with every mass set to 25 u, melted the middle of the stack at 5000 K, held it at 3200 K for 4.5 ps, cooled it to 1400 K in 9 ps and then to 100 K, and relaxed it. r²SCAN at 500 eV (PAW, Γ point, dipole correction) then relaxed it for up to 12 steps, towards 0.12 eV/Å. Atoms tagged 0 stayed where the potentials put them, and those tagged 2 moved as one body. The undoped stacks' and crystalline oxides' values were calculated beforehand in the DFT code, with the same PAW files. A threshold shift is the vacuum step of a blank, which is the same stack with a layer of HfO₂, less this stack's.", "check_against_measurements": "This method missed its check: for six elements, differences between mean shifts were 0.32 V off, where 0.25 was allowed and predicting no change gives 0.44. That supports a large change's direction, and not its size. The other quantities are unchecked. No measured shift was compared for Po. Measured with Ti alone, in other stacks: about +0.25 V for 1 nm of its oxide (Maeng et al., Applied Physics Letters 96, 082905, 2010).", "limits": "There is no silicon channel, gate metal or fixed charge, and the layer was put at the interface by hand. The potentials have no explicit long-range electrostatics. PET-MAD's energies favour large dipoles more than r²SCAN's do, so it probably exaggerates differences between layers. The slab's free faces can set its gap. The melt's height is fixed by an assumed volume for each oxide, which the added thickness mostly repeats.", "note": "This is one small glass. Its step scatters from glass to glass by 0.6 to 1.2 V, depending on the layer, so only the mean of many is a prediction. A state's shares are as the DFT code divides it among the atoms, and another division would give other shares.", "zero_of_the_shifts": "The blank only adds HfO₂ to HfO₂, which should shift nothing, yet its vacuum step lies 0.26 ± 0.05 V from that of the stack with no layer, for an unknown cause. So the zero of these shifts is unsure by about that much, and those from the blank were mostly more negative than the measured ones.", "threshold_shift_of_all_cells_V": {"mean": -0.823, "standard_error": 0.069, "cells": 125, "mean_from_the_stack_with_no_layer": -0.55}, "r2SCAN": {"vacuum_step_hafnia_less_silica_eV": -0.029, "slab_gap_eV": 2.376, "highest_filled_state_shares": {"O": 0.94, "Si": 0.0, "Hf": 0.04, "Ti": 0.01, "Po": 0.01}, "lowest_empty_state_shares": {"O": 0.46, "Si": 0.04, "Hf": 0.01, "Ti": 0.01, "Po": 0.47}, "threshold_shift_V": -1.597, "largest_force_left_eV_per_angstrom": 0.853, "dopants": {"Po": {"effective_coordination_number": 3.32, "oxygen_bond_angstrom": 2.049, "share_of_its_oxygens_on_Si": 0.4, "share_of_its_oxygens_on_Hf": 0.73}, "Ti": {"effective_coordination_number": 4.86, "oxygen_bond_angstrom": 1.918, "share_of_its_oxygens_on_Si": 0.32, "share_of_its_oxygens_on_Hf": 0.82}}, "Si_O_Si_bridges": 39, "oxygens_on_one_Si": 19, "O_O_bonds": 0}, "structure_from_the_learned_potentials": {"cell_angstrom": [10.5, 10.5, 29.0], "elements": "O Si O O O O O O O O O O O Si Si Si O O Si Si O O O O Si Si O Si Si O Si O Si O O O O Si O Si Si O O O Si O O O O O Si O O O O O O O Si O Si O Si O O Si Si Si Si O O O O Hf O O O Hf O O O Hf O O Hf O O Hf Hf O O Hf O O O O Hf O O O O Hf Hf O Hf O Hf Hf O Hf O O O Hf O O Hf O O Hf O O O Hf Hf O Hf O O O O Hf Hf O O Hf O O O O O Hf O O O O Ti O O Ti O O O O O O Ti O O Po O Po O O Po O Ti Po", "tags": "100110001110111100110010000011100110110001111101011010011110000111001100121121222111221122211111122121222221211212221121221121112212211221112221111111111111111111111111", "positions_angstrom": [[4.083, 9.884, 13.032], [8.002, 7.991, 5.941], [7.133, 3.147, 7.312], [8.64, 6.171, 9.492], [0.623, 9.02, 10.911], [8.863, 3.274, 5.404], [6.727, 7.056, 5.555], [1.797, 2.548, 8.391], [9.585, 0.1, 12.027], [3.773, 5.348, 12.646], [2.758, 8.169, 9.909], [3.029, 1.208, 6.477], [9.404, 6.716, 15.701], [5.439, 9.015, 12.751], [9.831, 5.384, 10.321], [2.496, 6.104, 13.372], [7.755, 9.486, 5.28], [6.931, 1.698, 5.056], [4.981, 5.946, 11.739], [2.693, 0.199, 13.237], [6.109, 5.636, 7.688], [7.339, 0.576, 7.416], [10.431, 3.939, 9.81], [2.779, 5.827, 8.293], [5.842, 5.8, 6.1], [6.678, 1.872, 8.183], [9.803, 2.257, 7.86], [6.895, 0.259, 5.857], [4.128, 8.881, 9.392], [1.132, 5.224, 13.49], [0.484, 0.122, 11.209], [10.271, 7.116, 8.072], [10.006, 3.238, 6.542], [5.346, 1.738, 12.466], [8.662, 6.853, 18.236], [5.298, 10.439, 5.859], [4.666, 5.451, 10.196], [7.847, 5.672, 12.501], [10.113, 4.796, 6.988], [2.876, 5.554, 6.693], [8.895, 7.682, 8.731], [6.393, 5.206, 11.989], [4.355, 8.443, 16.489], [4.741, 9.899, 10.496], [0.543, 8.669, 18.983], [1.653, 9.719, 13.934], [8.03, 8.326, 7.526], [2.128, 7.352, 12.368], [1.516, 6.285, 6.108], [7.931, 7.291, 12.5], [9.878, 6.487, 17.215], [4.183, 9.732, 8.025], [1.949, 0.575, 11.808], [0.881, 2.665, 5.892], [4.234, 6.1, 5.97], [8.689, 8.67, 10.02], [10.096, 4.98, 17.771], [0.269, 1.202, 10.024], [1.542, 7.689, 10.893], [3.01, 3.944, 6.5], [10.464, 6.344, 6.649], [6.355, 4.455, 5.285], [4.367, 0.51, 7.063], [9.087, 4.992, 11.734], [6.777, 1.901, 9.79], [4.672, 6.074, 8.71], [2.219, 2.569, 6.811], [7.271, 3.165, 5.7], [0.317, 2.518, 9.107], [5.042, 7.624, 8.926], [9.401, 7.14, 5.642], [5.075, 1.674, 7.965], [9.487, 9.285, 18.582], [9.316, 10.094, 23.517], [2.769, 1.66, 13.959], [7.387, 0.772, 16.201], [5.816, 8.631, 22.123], [0.725, 3.198, 18.499], [2.316, 0.854, 21.937], [2.317, 3.379, 22.125], [7.566, 0.888, 23.892], [9.185, 1.482, 16.313], [2.984, 6.713, 14.799], [4.111, 10.01, 20.009], [7.565, 7.512, 22.413], [4.064, 6.139, 23.884], [5.092, 7.553, 12.052], [7.63, 7.507, 14.862], [2.316, 10.096, 23.518], [4.067, 8.946, 23.944], [9.314, 0.848, 21.934], [5.86, 0.763, 19.797], [7.593, 1.824, 20.36], [5.924, 3.396, 14.4], [4.661, 3.798, 16.825], [4.521, 0.827, 15.828], [9.242, 0.565, 19.855], [4.066, 0.888, 23.888], [2.316, 8.629, 22.126], [7.637, 7.27, 20.343], [5.817, 6.105, 21.932], [2.475, 5.738, 19.663], [4.066, 2.264, 22.417], [9.316, 3.374, 22.128], [5.816, 4.848, 23.513], [7.563, 3.698, 23.943], [4.064, 7.515, 22.415], [5.898, 9.991, 16.139], [7.565, 8.946, 23.94], [4.271, 2.646, 15.205], [4.004, 2.027, 20.332], [0.567, 3.695, 23.943], [0.583, 7.339, 20.048], [5.817, 10.097, 23.517], [9.318, 8.625, 22.125], [0.563, 6.136, 23.893], [9.268, 5.701, 19.863], [2.115, 9.226, 18.576], [9.319, 6.098, 21.932], [2.33, 0.53, 19.861], [2.31, 6.103, 21.934], [4.066, 3.698, 23.943], [0.529, 2.761, 16.322], [4.121, 8.483, 18.636], [0.565, 7.509, 22.418], [6.071, 8.818, 14.278], [5.986, 5.833, 19.903], [0.55, 9.961, 20.178], [0.566, 8.945, 23.944], [7.565, 6.139, 23.884], [3.974, 7.21, 20.293], [2.316, 4.847, 23.516], [7.565, 2.261, 22.418], [5.79, 9.768, 18.168], [4.335, 4.64, 19.729], [0.566, 2.26, 22.417], [5.816, 3.38, 22.122], [7.587, 4.694, 19.733], [7.464, 8.512, 16.579], [0.596, 2.0, 20.238], [5.818, 0.854, 21.936], [9.316, 4.846, 23.517], [0.564, 0.886, 23.888], [0.539, 7.6, 17.517], [2.431, 1.83, 18.313], [2.387, 4.271, 18.3], [7.53, 8.452, 18.609], [3.253, 6.644, 17.9], [7.86, 5.455, 14.131], [4.149, 6.688, 16.223], [2.708, 3.935, 15.125], [6.795, 9.652, 12.03], [0.581, 4.698, 20.036], [10.384, 10.478, 15.895], [7.506, 9.886, 19.845], [5.539, 2.066, 18.367], [4.023, 3.056, 18.579], [0.603, 6.407, 10.528], [9.484, 1.822, 18.236], [1.027, 3.263, 14.383], [9.103, 8.806, 13.975], [4.837, 1.552, 10.66], [5.9, 6.298, 15.58], [8.683, 3.073, 15.192], [7.058, 4.269, 15.748], [5.916, 7.247, 18.49], [8.489, 9.082, 11.85], [0.341, 8.728, 15.11]]}, "structure_after_r2SCAN": {"cell_angstrom": [10.5, 10.5, 29.0], "elements": "O Si O O O O O O O O O O O Si Si Si O O Si Si O O O O Si Si O Si Si O Si O Si O O O O Si O Si Si O O O Si O O O O O Si O O O O O O O Si O Si O Si O O Si Si Si Si O O O O Hf O O O Hf O O O Hf O O Hf O O Hf Hf O O Hf O O O O Hf O O O O Hf Hf O Hf O Hf Hf O Hf O O O Hf O O Hf O O Hf O O O Hf Hf O Hf O O O O Hf Hf O O Hf O O O O O Hf O O O O Ti O O Ti O O O O O O Ti O O Po O Po O O Po O Ti Po", "tags": "100110001110111100110010000011100110110001111101011010011110000111001100121121222111221122211111122121222221211212221121221121112212211221112221111111111111111111111111", "positions_angstrom": [[4.286, 9.675, 13.008], [8.002, 7.991, 5.941], [7.133, 3.147, 7.312], [8.656, 6.167, 9.489], [0.662, 8.932, 10.988], [8.863, 3.274, 5.404], [6.727, 7.056, 5.555], [1.797, 2.548, 8.391], [9.708, 0.11, 12.038], [4.007, 5.263, 12.642], [2.756, 8.216, 9.841], [3.029, 1.208, 6.477], [9.926, 6.693, 15.584], [5.679, 8.867, 12.79], [9.882, 5.365, 10.273], [2.67, 5.972, 13.313], [7.755, 9.486, 5.28], [6.931, 1.698, 5.056], [5.159, 5.872, 11.703], [2.847, -0.114, 13.242], [6.109, 5.636, 7.688], [7.339, 0.576, 7.416], [10.459, 3.911, 9.761], [2.779, 5.827, 8.293], [5.842, 5.8, 6.1], [6.678, 1.872, 8.183], [9.803, 2.257, 7.86], [6.895, 0.259, 5.857], [4.154, 8.888, 9.389], [1.376, 4.999, 13.425], [0.602, 0.058, 11.231], [10.271, 7.116, 8.072], [10.006, 3.238, 6.542], [5.185, 1.772, 12.517], [9.253, 6.779, 18.126], [5.298, 10.439, 5.859], [4.754, 5.396, 10.166], [8.023, 5.636, 12.477], [10.113, 4.796, 6.988], [2.876, 5.554, 6.693], [8.895, 7.682, 8.731], [6.595, 5.182, 11.89], [4.689, 8.477, 16.465], [4.789, 9.94, 10.456], [1.113, 8.529, 18.867], [1.865, 9.244, 13.796], [8.03, 8.326, 7.526], [2.325, 7.131, 12.198], [1.516, 6.285, 6.108], [8.195, 7.27, 12.379], [10.466, 6.406, 17.082], [4.183, 9.732, 8.025], [2.099, 0.408, 11.84], [0.881, 2.665, 5.892], [4.234, 6.1, 5.97], [8.766, 8.712, 9.973], [10.728, 4.947, 17.741], [0.416, 1.161, 10.036], [1.609, 7.612, 10.854], [3.01, 3.944, 6.5], [10.464, 6.344, 6.649], [6.355, 4.455, 5.285], [4.367, 0.51, 7.063], [9.239, 4.935, 11.7], [6.746, 1.91, 9.803], [4.698, 6.069, 8.711], [2.219, 2.569, 6.811], [7.271, 3.165, 5.7], [0.332, 2.478, 9.113], [5.057, 7.621, 8.936], [9.401, 7.14, 5.642], [5.075, 1.674, 7.965], [10.154, 9.278, 18.328], [9.922, 9.922, 23.444], [2.933, 1.238, 14.091], [7.947, 0.509, 16.211], [6.422, 8.458, 22.051], [1.31, 3.081, 18.446], [2.922, 0.681, 21.864], [2.923, 3.206, 22.053], [8.173, 0.715, 23.82], [9.473, 1.68, 16.357], [3.078, 6.674, 14.718], [4.679, 9.863, 19.994], [8.171, 7.34, 22.341], [4.67, 5.966, 23.812], [5.309, 7.478, 11.988], [8.062, 7.367, 14.788], [2.922, 9.923, 23.446], [4.673, 8.774, 23.872], [9.92, 0.675, 21.862], [6.466, 0.622, 19.728], [8.184, 1.645, 20.28], [6.353, 3.446, 14.185], [5.116, 3.333, 16.502], [5.161, 0.661, 15.462], [9.855, 0.427, 19.777], [4.672, 0.716, 23.816], [2.922, 8.456, 22.054], [8.244, 7.13, 20.254], [6.423, 5.932, 21.859], [3.088, 5.551, 19.607], [4.672, 2.091, 22.345], [9.922, 3.201, 22.056], [6.422, 4.675, 23.441], [8.169, 3.525, 23.871], [4.671, 7.342, 22.343], [6.386, 9.842, 16.109], [8.171, 8.774, 23.868], [4.726, 2.356, 14.665], [4.58, 1.879, 20.217], [1.173, 3.522, 23.871], [1.124, 7.195, 19.938], [6.423, 9.924, 23.444], [9.924, 8.453, 22.053], [1.169, 5.964, 23.821], [9.898, 5.606, 19.759], [2.687, 9.104, 18.525], [9.926, 5.925, 21.86], [2.87, 0.36, 19.812], [2.916, 5.93, 21.862], [4.673, 3.525, 23.871], [0.963, 2.868, 16.3], [4.677, 8.364, 18.63], [1.172, 7.336, 22.346], [6.408, 8.635, 14.246], [6.599, 5.682, 19.844], [1.105, 9.766, 20.137], [1.173, 8.772, 23.872], [8.172, 5.966, 23.812], [4.562, 7.03, 20.225], [2.922, 4.674, 23.444], [8.171, 2.088, 22.346], [6.287, 9.663, 18.119], [4.978, 4.48, 19.566], [1.172, 2.088, 22.345], [6.422, 3.208, 22.05], [8.209, 4.589, 19.609], [7.901, 8.312, 16.518], [1.223, 1.825, 20.172], [6.425, 0.682, 21.864], [9.922, 4.673, 23.445], [1.17, 0.713, 23.816], [1.14, 7.489, 17.414], [2.991, 1.637, 18.219], [3.015, 4.089, 18.223], [8.065, 8.269, 18.532], [3.754, 6.532, 17.854], [8.07, 5.463, 14.082], [4.329, 6.77, 16.089], [3.207, 3.692, 14.778], [6.92, 9.634, 12.001], [1.205, 4.539, 19.97], [10.712, 11.087, 15.176], [8.123, 9.724, 19.714], [6.18, 1.974, 18.304], [4.571, 2.82, 18.518], [0.652, 6.378, 10.423], [10.07, 1.77, 18.251], [1.41, 3.073, 14.355], [9.343, 8.774, 13.922], [4.84, 1.522, 10.667], [5.998, 6.235, 15.536], [8.797, 3.257, 15.559], [6.968, 4.245, 15.883], [6.478, 7.14, 18.455], [8.625, 9.071, 11.818], [0.428, 9.087, 15.209]]}, "run_times": ["melt and quench of 2 cells with the learned potential PET-MAD, 64 runs (168 atoms): 2,137 to 4,847 s each on 4 vCPUs (AMD EPYC, Intel Xeon).", "r²SCAN relaxation, 127 runs (168 atoms): 443 to 2,405 s each on 16 vCPUs (AMD EPYC, Intel Xeon).", "HSE06 single point, 4 runs (168 atoms): 873 to 1,854 s each on 16 vCPUs (AMD EPYC, Intel Xeon)."]}